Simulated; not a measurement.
{"material": "amorphous Y₆₅Zr₃₅ oxide", "family": "amorphous high-κ oxides", "design": {"base": "Zr", "second": "Y", "second_percent": 65, "third": null, "third_percent": 0, "fourth": null, "fourth_percent": 0, "nitrogen": 0}, "nominal_atomic_percent": {"O": 62.62, "Y": 24.3, "Zr": 13.08}, "method": "One cell of this glass, which learned potentials quenched from the melt and DFT then relaxed. One cell's values scatter about the glass's. Springs kept the hot anions from pairing. So fast a quench leaves more disorder than a real glass has, and the composition may really crystallise or unmix. VASP then calculated the cells in r²SCAN+rVV10 at one k-point, without spin. A cell counts as relaxed if no force is over 0.15 eV/Å. A learned potential proposes how the ions follow a strain or a field, and directions in which it slides are pinned. That can leave one cell's modulus a fifth too high. The moduli are Voigt's averages, an upper bound. Neighbours are counted within 1.32 times the cation's usual distance to its three nearest anions, and their means are over the cations. The mean bond length averages each kind of bond's median. The formation energy is from the elements' crystals and molecules, whose runs had their own cutoff and k-meshes, with no correction. The electrons' responses are plain r²SCAN's. The spectrum is of independent electrons on a finer mesh, with the empty bands raised by HSE06's shift. Tauc's line is fitted where α is 30,000 to 200,000 per cm, and no gap is given where it ends well below the cells' lowest transitions. The index is at 633 nm, from ε∞ in a finite field, with that spectrum's dispersion.", "check_against_measurements": {"summary": "Against measurements on dense films and bulk glasses of oxides and oxynitrides, this method's mean error, and its root-mean-square error in a change, were: density 1% low and 5% (45 cases); Young's modulus 18% low and 21% (29 cases); index 1% high and 3% (34 cases); dielectric constant κ 3% low and 37% (76 cases); Tauc gap 13% low and 23% (31 cases, and 1 with no value). Over amorphous materials of all sorts, they were 1% high and 2% for 50 bond lengths, and 1% high and 13% for 53 coordination numbers. No formation energy or thermal conductivity was compared.", "properties": {"density": {"bar": "met", "least_change_taken_as_resolved": "12%"}, "Young's modulus": {"bar": "missed, with an error in a change of 21% (23% among films), against a bar of 11% and 64% for predicting no change", "least_change_taken_as_resolved": "26%"}, "refractive index": {"bar": "missed, with an error in a change of 4.1% among films, against a bar of 3.5% and 19% for predicting no change", "least_change_taken_as_resolved": "7%"}, "dielectric constant κ": {"bar": "missed, with an error in a change of 37% (45% among films), against a bar of 15% and 90% for predicting no change", "least_change_taken_as_resolved": "57%"}, "Tauc gap": {"bar": "missed, with an error in a change of 23%, against a bar of 9% and 39% for predicting no change", "least_change_taken_as_resolved": "26%"}, "mean bond length": {"bar": "missed, with an error in a change of 2.7% among films, against a bar of 2% and 22% for predicting no change", "least_change_taken_as_resolved": "4%"}, "mean coordination number": {"bar": "missed, with an error in a change of 13% (15% among films), against a bar of 10% and 69% for predicting no change", "least_change_taken_as_resolved": "17%"}}}, "known_limit": "In the comparison with measurements, five of nine films with much La or Zr had a calculated κ of 1.6 to 1.8 times the measured one, though two of LaLuO₃ had a third too little. So a rise in κ that comes from adding either may not be real.", "atoms_in_the_cell": {"O": 62, "Y": 24, "Zr": 13}, "density_g_per_cm3": 5.265, "youngs_modulus_gpa": 115.915, "mean_coordination": 6.378, "mean_bond_length_angstrom": 2.233, "formation_energy_ev_per_atom": -3.774, "static_dielectric_constant": 20.772, "refractive_index": 2.052, "tauc_gap_ev": 5.264, "bulk_modulus_gpa": 113.846, "shear_modulus_gpa": 43.567, "electronic_dielectric_constant": 4.084, "hse06_gap_between_levels_at_gamma_ev": 5.3, "failures": [], "structure_from_the_learned_potential": {"cubic_cell_side_angstrom": 11.091, "positions_angstrom": {"O": [[6.165, 8.633, 8.804], [1.526, 9.972, 0.936], [7.151, 10.942, 10.477], [2.474, 6.824, 7.182], [1.012, 10.159, 3.5], [1.438, 9.171, 6.255], [5.486, 2.02, 3.03], [5.048, 6.673, 1.779], [0.983, 1.618, 10.715], [1.808, 5.69, 3.724], [9.658, 1.585, 3.243], [7.274, 7.13, 6.75], [1.539, 1.725, 2.47], [4.887, 6.133, 8.707], [9.353, 8.771, 8.526], [3.689, 1.271, 0.716], [7.472, 7.537, 10.886], [7.707, 2.357, 4.638], [11.067, 3.589, 3.314], [7.264, 10.946, 7.093], [4.254, 10.432, 3.0], [0.948, 7.089, 1.501], [9.113, 4.946, 4.631], [8.962, 3.172, 1.094], [9.69, 3.149, 9.668], [0.718, 2.604, 5.701], [4.086, 3.657, 10.107], [6.639, 4.25, 6.679], [10.834, 7.533, 3.873], [8.253, 5.54, 8.812], [2.804, 0.78, 4.998], [9.355, 3.472, 6.892], [5.849, 9.173, 1.246], [3.57, 3.789, 5.464], [3.102, 6.414, 10.983], [3.547, 4.307, 2.428], [0.86, 9.233, 9.07], [9.603, 9.572, 5.664], [6.88, 2.208, 8.942], [7.507, 0.307, 2.294], [6.71, 4.299, 2.663], [6.309, 5.04, 0.015], [9.191, 5.989, 1.309], [6.556, 9.671, 4.374], [5.309, 1.771, 6.191], [10.244, 9.0, 0.418], [1.968, 3.292, 8.484], [0.619, 6.293, 9.425], [3.121, 8.025, 2.86], [9.65, 0.651, 8.876], [1.29, 0.647, 7.58], [9.662, 0.992, 6.082], [0.426, 4.219, 0.849], [4.53, 9.834, 6.943], [9.887, 6.704, 6.511], [9.667, 0.735, 0.567], [7.175, 7.28, 3.178], [6.669, 2.169, 0.616], [4.513, 7.553, 4.937], [3.774, 0.874, 8.755], [3.561, 9.0, 9.846], [9.199, 9.333, 2.9]], "Y": [[4.91, 11.019, 5.087], [2.624, 10.009, 8.04], [5.076, 7.634, 10.68], [8.44, 10.942, 4.2], [5.069, 7.617, 7.021], [2.73, 5.398, 8.938], [8.791, 7.773, 4.697], [2.277, 7.514, 4.921], [5.56, 3.564, 4.674], [3.066, 2.154, 6.761], [0.327, 7.639, 7.627], [2.114, 3.44, 3.889], [10.985, 2.356, 8.018], [10.084, 5.073, 10.559], [0.752, 0.052, 5.466], [7.455, 2.115, 6.854], [1.629, 8.047, 10.711], [8.131, 9.548, 0.899], [5.777, 10.84, 8.731], [5.565, 0.276, 1.361], [11.044, 10.759, 10.391], [6.136, 4.371, 9.07], [10.792, 5.618, 2.777], [5.024, 3.537, 1.125]], "Zr": [[7.682, 2.366, 2.494], [9.121, 10.451, 7.401], [2.436, 11.067, 2.361], [9.926, 2.948, 4.86], [8.472, 5.293, 6.631], [8.326, 1.795, 10.468], [2.947, 6.223, 1.982], [10.91, 2.385, 1.44], [2.858, 2.042, 10.102], [7.839, 7.552, 8.864], [7.22, 5.977, 1.6], [0.01, 8.84, 2.301], [5.307, 8.343, 3.147]]}}, "structure_relaxed_by_dft": {"cubic_cell_side_angstrom": 11.079, "positions_angstrom": {"O": [[6.151, 8.642, 8.795], [1.516, 9.971, 0.942], [7.155, 10.925, 10.462], [2.49, 6.848, 7.178], [1.029, 10.116, 3.515], [1.425, 9.166, 6.25], [5.471, 2.002, 3.03], [5.041, 6.647, 1.78], [0.972, 1.62, 10.697], [1.807, 5.682, 3.728], [9.654, 1.577, 3.237], [7.259, 7.121, 6.737], [1.525, 1.706, 2.475], [4.899, 6.137, 8.705], [9.338, 8.762, 8.516], [3.686, 1.299, 0.722], [7.466, 7.51, 10.872], [7.697, 2.331, 4.637], [11.061, 3.579, 3.306], [7.268, 10.937, 7.066], [4.275, 10.399, 2.994], [0.945, 7.074, 1.503], [9.102, 4.934, 4.625], [8.948, 3.174, 1.101], [9.677, 3.159, 9.671], [0.727, 2.61, 5.697], [4.096, 3.656, 10.082], [6.637, 4.239, 6.669], [10.828, 7.524, 3.884], [8.247, 5.536, 8.796], [2.808, 0.769, 4.982], [9.355, 3.476, 6.893], [5.839, 9.152, 1.224], [3.574, 3.784, 5.461], [3.098, 6.403, 10.966], [3.51, 4.286, 2.396], [0.851, 9.233, 9.055], [9.629, 9.58, 5.658], [6.867, 2.189, 8.932], [7.487, 0.292, 2.296], [6.696, 4.282, 2.678], [6.319, 5.015, 0.015], [9.181, 5.984, 1.327], [6.581, 9.644, 4.377], [5.303, 1.764, 6.203], [10.238, 8.968, 0.406], [1.971, 3.296, 8.474], [0.62, 6.298, 9.408], [3.109, 8.022, 2.839], [9.631, 0.666, 8.869], [1.277, 0.646, 7.566], [9.653, 1.01, 6.079], [0.423, 4.225, 0.849], [4.53, 9.844, 6.93], [9.868, 6.711, 6.497], [9.648, 0.728, 0.578], [7.168, 7.281, 3.164], [6.659, 2.161, 0.616], [4.498, 7.581, 4.932], [3.757, 0.868, 8.749], [3.542, 8.974, 9.824], [9.198, 9.325, 2.899]], "Y": [[4.935, 11.01, 5.07], [2.621, 9.994, 8.024], [5.07, 7.625, 10.668], [8.441, 10.936, 4.202], [5.049, 7.621, 7.018], [2.731, 5.403, 8.926], [8.764, 7.785, 4.693], [2.258, 7.527, 4.901], [5.567, 3.546, 4.677], [3.059, 2.142, 6.749], [0.323, 7.643, 7.613], [2.114, 3.434, 3.887], [10.981, 2.371, 8.023], [10.066, 5.091, 10.551], [0.735, 0.049, 5.456], [7.466, 2.114, 6.852], [1.613, 8.037, 10.699], [8.121, 9.52, 0.903], [5.776, 10.855, 8.703], [5.556, 0.27, 1.343], [11.022, 10.747, 10.382], [6.132, 4.361, 9.062], [10.772, 5.612, 2.789], [5.012, 3.522, 1.122]], "Zr": [[7.672, 2.354, 2.495], [9.12, 10.443, 7.398], [2.438, 11.045, 2.384], [9.919, 2.946, 4.855], [8.463, 5.292, 6.621], [8.313, 1.79, 10.457], [2.936, 6.206, 1.973], [10.895, 2.38, 1.438], [2.853, 2.048, 10.088], [7.819, 7.546, 8.848], [7.208, 5.961, 1.604], [0.017, 8.821, 2.298], [5.293, 8.333, 3.134]]}}, "run_times": ["melt and quench on the learned potential PET-MAD-S 1.6 (with VASP's single points, to correct its pressure), 6 runs (99 atoms): 5,133 to 18,135 s each on 4 vCPUs (AMD EPYC, Intel Xeon).", "r²SCAN+rVV10 relaxation in VASP, 6 runs (99 atoms): 388 to 713 s each on 16 vCPUs (AMD EPYC, Intel Xeon).", "r²SCAN response to a field in VASP, 4 runs (99 atoms): 1,704 to 3,500 s each on 16 vCPUs (AMD EPYC, Intel Xeon).", "r²SCAN+rVV10 force constants in VASP, 4 runs (99 atoms): 581 to 774 s each on 16 vCPUs (AMD EPYC, Intel Xeon).", "r²SCAN+rVV10 elastic constants in VASP, 6 runs (99 atoms): 817 to 1,104 s each on 16 vCPUs (AMD EPYC, Intel Xeon).", "HSE06 levels in VASP, 4 runs (99 atoms): 223 to 623 s each on 16 vCPUs (AMD EPYC, Intel Xeon).", "r²SCAN optical spectrum in VASP, 4 runs (99 atoms): 487 to 1,360 s each on 16 vCPUs (AMD EPYC, Intel Xeon)."]}